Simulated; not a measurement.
{"formula": "HfZrO4", "space_group": "P2_1", "property": "a dopant's or impurity's charge states, levels and formation energy", "of": {"defect": "interstitial P"}, "series": ["Guests between the atoms in HfZrO4 (P2_1)", "P between the atoms in different crystals"], "results": {"r²SCAN": {"method": {"name": "r²SCAN supercell at one k-point, searched from several starting structures in PBEsol, with more supplied afterwards, corrected for its size, and set against HSE06's band edges, with the energies of the states that are stable or nearly so from a larger supercell of 192 atoms", "program": "VASP 6.6.1 for the supercells and the alignment of the band edges, and our DFT code for the host's permittivities, gap in HSE06 and competing phases, with our own scripts for the search, the relaxations and the size correction", "known_error": "As it's run here, against 10 measured levels of interstitials (all in Si or Ge), this method was 0.08 eV off on average, or 7% of the gap (18% at worst), where guessing mid-gap is 27% off. Any that it didn't find in the gap (2) count as at its edge. That passed our mark. The tests of the method as it's run here weren't blind: the calculation, and our rules for which values count, were refined after results on those cases had been seen, though nothing was fitted to them. Formation energies were checked only for 8 interstitial 3d metals in Si, and were 0.43 eV (16%) from measured ones on average, and mostly too low.", "formation_energies": "They are VASP's, all lowered by 0.03 eV, which is our DFT code's difference from it on single points at a charge of +3, each with its own elements. That is because VASP's PAW files here are lighter."}, "values": {"host_band_gap_in_HSE06_eV": 5.71, "stable_charges": [5, 3, 1, -3, -5], "further_charges_may_be_stable": true, "transition_levels": [{"charges": "+5/+3", "above_valence_band_eV": 2.53, "below_conduction_band_eV": 3.18}, {"charges": "+3/+1", "above_valence_band_eV": 3.29, "below_conduction_band_eV": 2.42}, {"charges": "+1/-3", "above_valence_band_eV": 3.65, "below_conduction_band_eV": 2.06}, {"charges": "-3/-5", "above_valence_band_eV": 5.53, "below_conduction_band_eV": 0.18}], "formation_energy_with_fermi_level_at_valence_band_top_eV": {"+5": -9.35, "+4": -5.97, "+3": -4.29, "+2": -0.41, "+1": 2.29, "0": 6.48, "-1": 9.73, "-2": 14.0, "-3": 16.87, "-5": 27.93}, "formation_energy_with_fermi_level_in_mid_gap_eV": 4.27, "growth_for_these_energies": {"favours_the_defect": "most", "chemical_potentials_from_elements_at_0_K_eV": {"P": 0.0}, "in_equilibrium_with": ["elemental P"]}}, "bader_charges": {"method": "Bader's partition of r²SCAN's density in our DFT code, on VASP's structures and spins, in units of e. They are usually much smaller than formal charges.", "by_the_cell's_charge": {"+5": {"guest": 3.79, "nearest_neighbours": [{"element": "O", "count": 6, "mean_charge": -1.46, "in_the_perfect_crystal": -1.36}]}, "+3": {"guest": 2.48, "nearest_neighbours": [{"element": "O", "count": 3, "mean_charge": -1.52, "in_the_perfect_crystal": -1.36}]}, "+1": {"guest": 1.12, "nearest_neighbours": [{"element": "O", "count": 2, "mean_charge": -1.48, "in_the_perfect_crystal": -1.36}]}, "−3": {"guest": -1.48, "nearest_neighbours": [{"element": "Hf", "count": 3, "mean_charge": 2.57, "in_the_perfect_crystal": 2.74}, {"element": "Zr", "count": 1, "mean_charge": 2.55, "in_the_perfect_crystal": 2.69}, {"element": "O", "count": 3, "mean_charge": -1.33, "in_the_perfect_crystal": -1.36}]}, "−5": {"guest": -1.43, "nearest_neighbours": [{"element": "Hf", "count": 3, "mean_charge": 2.57, "in_the_perfect_crystal": 2.74}, {"element": "Zr", "count": 1, "mean_charge": 2.19, "in_the_perfect_crystal": 2.69}, {"element": "O", "count": 4, "mean_charge": -1.36, "in_the_perfect_crystal": -1.36}]}}}, "second_code": {"method": "Our DFT code repeated the stable states in r²SCAN as single points on VASP's structures and spins, with its own PAW files and its own energies of the elements. It then searched each for a lower electronic state, with the spin free and the atoms held. The structures, the band edges, any change in a larger supercell and any hydrogen-like estimate are taken from the first calculation, so those aren't checked.", "levels_above_valence_band": {"(+5/+3)": {"VASP_eV": 2.53, "dft_eV": 2.54, "difference_as_percent_of_the_gap": 0.1}, "(+3/+1)": {"VASP_eV": 3.29, "dft_eV": 3.34, "difference_as_percent_of_the_gap": 0.9}, "(+1/−3)": {"VASP_eV": 3.65, "dft_eV": 3.63, "difference_as_percent_of_the_gap": -0.3}, "(−3/−5)": {"VASP_eV": 5.53, "dft_eV": 5.5, "difference_as_percent_of_the_gap": -0.5}}, "formation_energy_from_the_elements_in_mid_gap": {"VASP_eV": 4.3, "dft_eV": 4.27, "difference_as_percent": -0.8}, "search_by_charge": {"+5": "It found no state more than 0.05 eV lower.", "+3": "It found no state more than 0.05 eV lower.", "+1": "It found no state more than 0.05 eV lower.", "−3": "It found no state more than 0.05 eV lower.", "−5": "It found no state more than 0.05 eV lower."}}, "g0w0": {"method": "Our DFT code ran G₀W₀ from r²SCAN, without spin–orbit coupling, on the host's own cell, with a k-mesh of 3×3×3, and on the defect's closed shells, with the supercell's 96 sites and one k-point. A closed shell's quasiparticle gives the level with the atoms held, and our own code corrects that for the cell's size, taking its charge as a point. VASP's energy of the relaxation that follows is added where an electron leaves, and subtracted where one arrives. A level that takes several electrons at once is the mean of its steps. These levels weren't converged in the cell's size or checked against measurements, and a d or f level can depend strongly on the functional from which G₀W₀ starts.", "host's_gap_eV": 6.01, "levels": {"(+3/+1)": {"r²SCAN's_level_as_percent_of_HSE06's_gap": 58, "no_value_in_G₀W₀": "Some of the charge went to a band."}, "(+1/−3)": {"r²SCAN's_level_as_percent_of_HSE06's_gap": 64, "G₀W₀'s_level_above_its_valence_band_eV": 3.85, "as_percent_of_its_gap": 64, "steps": [{"from_charge": 1, "to_charge": 0, "G₀W₀'s_level_with_the_atoms_held_eV": 5.76, "r²SCAN's_relaxation_energy_eV": 1.19, "change_in_a_larger_supercell_eV": -0.01}, {"from_charge": -1, "to_charge": 0, "G₀W₀'s_level_with_the_atoms_held_eV": 1.91, "r²SCAN's_relaxation_energy_eV": 1.45, "change_in_a_larger_supercell_eV": -0.08}, {"from_charge": -1, "to_charge": -2, "G₀W₀'s_level_with_the_atoms_held_eV": 5.95, "r²SCAN's_relaxation_energy_eV": 1.26, "change_in_a_larger_supercell_eV": -0.06}, {"from_charge": -3, "to_charge": -2, "G₀W₀'s_level_with_the_atoms_held_eV": 2.19, "r²SCAN's_relaxation_energy_eV": 0.79, "change_in_a_larger_supercell_eV": -0.07}]}}}}, "HSE06": {"method": {"name": "HSE06 supercell at one k-point, with the atoms relaxed from where r²SCAN left them after a search in PBEsol, and from the structures that were supplied afterwards, and corrected for its size, with r²SCAN's changes of energy in a larger supercell of 192 atoms", "program": "Our DFT code, after the semilocal runs in VASP 6.6.1, with our own scripts for the search, the relaxations and the size correction", "known_error": "As it's run here, against 9 measured levels of interstitials (all in Si or Ge), this method was 0.13 eV off on average, or 12% of the gap (28% at worst), where guessing mid-gap is 26% off. Any that it didn't find in the gap (2) count as at its edge. That missed our pass mark, since it lacked over a fifth of the levels. It gave no value for 1 more. The tests of the method as it's run here weren't blind: the calculation, and our rules for which values count, were refined after results on those cases had been seen, though nothing was fitted to them."}, "values": {"host_band_gap_eV": 5.74, "stable_charges": [5, 3, 1, -3, -4, -5], "transition_levels": [{"charges": "+5/+3", "above_valence_band_eV": 2.68, "below_conduction_band_eV": 3.05}, {"charges": "+3/+1", "above_valence_band_eV": 3.44, "below_conduction_band_eV": 2.3}, {"charges": "+1/-3", "above_valence_band_eV": 3.74, "below_conduction_band_eV": 1.99}, {"charges": "-3/-4", "above_valence_band_eV": 5.5, "below_conduction_band_eV": 0.24}, {"charges": "-4/-5", "above_valence_band_eV": 5.69, "below_conduction_band_eV": 0.05}], "capture_of_a_carrier": {"charge_before": -4, "captures": "hole", "zero_phonon_line_eV": 5.5, "relaxation_energy_eV": 0.77, "mean_phonon_energy_meV": 69, "huang_rhys_factor": 11.1, "classical_barrier_to_nonradiative_capture_eV": 7.28, "emission_peak_if_radiative_eV": 4.73, "emission_width_at_300_K_eV": 0.58}}}, "DD-RSH-CAM": {"method": {"name": "DD-RSH-CAM supercell at one k-point, with the atoms relaxed from where r²SCAN left them after a search in PBEsol, and from the structures that were supplied afterwards, and corrected for its size, with r²SCAN's changes of energy in a larger supercell of 192 atoms", "program": "Our DFT code, after the semilocal runs in VASP 6.6.1, with our own scripts for the search, the relaxations and the size correction", "known_error": "As it's run here, against 9 measured levels of interstitials (all in Si or Ge), this method was 0.23 eV off on average, or 20% of the gap (54% at worst), and mostly too high, where guessing mid-gap is 26% off. Any that it didn't find in the gap (2) count as at its edge. That missed our pass mark, since it lacked over a fifth of the levels. It gave no value for 1 more. The tests of the method as it's run here weren't blind: the calculation, and our rules for which values count, were refined after results on those cases had been seen, though nothing was fitted to them."}, "values": {"host_band_gap_eV": 6.72, "stable_charges": [5, 3, 1, -3, -4, -5], "transition_levels": [{"charges": "+5/+3", "above_valence_band_eV": 3.46, "below_conduction_band_eV": 3.26}, {"charges": "+3/+1", "above_valence_band_eV": 4.21, "below_conduction_band_eV": 2.51}, {"charges": "+1/-3", "above_valence_band_eV": 4.4, "below_conduction_band_eV": 2.32}, {"charges": "-3/-4", "above_valence_band_eV": 6.18, "below_conduction_band_eV": 0.55}, {"charges": "-4/-5", "above_valence_band_eV": 6.32, "below_conduction_band_eV": 0.4}], "capture_of_a_carrier": {"charge_before": -4, "captures": "hole", "zero_phonon_line_eV": 6.18, "relaxation_energy_eV": 0.83, "mean_phonon_energy_meV": 72, "huang_rhys_factor": 11.6, "classical_barrier_to_nonradiative_capture_eV": 8.57, "emission_peak_if_radiative_eV": 5.34, "emission_width_at_300_K_eV": 0.61}}}}, "agreement": "The functionals r²SCAN, HSE06 and DD-RSH-CAM agree that this defect can turn positive (a donor level) or negative (an acceptor level), but not on its charges: in r²SCAN it is stable at a charge of +5, +3, +1, −3 and −5; in HSE06 and DD-RSH-CAM at +5, +3, +1, −3, −4 and −5. A level counts here however deep it is, and needn't dope the crystal. Further charges may be stable in r²SCAN. Of the levels that can be compared, (+5/+3) differs most: r²SCAN, HSE06 and DD-RSH-CAM put it 44%, 47% and 51% of the way up their gaps, and differ by 7% of the gap. These results aren't independent: they share the structures that were supplied, the hybrids otherwise start from r²SCAN's structures and spins, or from each other's, and try no other charge, and r²SCAN takes HSE06's band edges.", "formation_energy_from_the_elements_in_mid_gap": {"about": "The guest comes from its element at 0 K, and any atom that it replaces returns to its own, so no compound limits their chemical potentials. The Fermi level is in the middle of HSE06's gap, and each method has its own lowest charge there. The elements have r²SCAN's structures and magnetic orders in each method, but for weak moments and moves worth under 0.05 eV, and any change that r²SCAN found in a larger supercell is added in each. Unless it's noted otherwise, the r²SCAN and rev-vdW-DF2 values are VASP's, shifted by our DFT code's difference from it on single points in r²SCAN. The HSE06 value comes from the same code and supercells as its levels, with no dispersion forces. The rev-vdW-DF2 value comes from single points in VASP on r²SCAN's structures and spins, at each charge within 0.5 eV of the lowest in r²SCAN. HSE06's and rev-vdW-DF2's formation energies haven't been checked against measurements.", "r²SCAN": {"program": "VASP, shifted towards our DFT code", "charge": 3, "energy_eV": 4.27}, "HSE06": {"program": "our DFT code", "charge": 3, "energy_eV": 3.92, "by_charge_with_fermi_level_at_valence_band_top_eV": {"+5": -10.06, "+3": -4.69, "+1": 2.19, "−3": 17.16, "−4": 22.66, "−5": 28.35}}, "rev-vdW-DF2": {"program": "VASP, shifted towards our DFT code", "charge": 3, "energy_eV": 4.49}, "agreement": {"on_the_sign": "they agree", "spread_eV": 0.57, "spread_as_percent_of_the_mean_size": 13}}, "explaining_quantities": {"about": "These are for the first supercell, and the charges that came out stable, except those whose energy is only an estimate. Each functional relaxes from the last one's structure, and stops once it's predicted to gain under 8 meV more (16 in r²SCAN, after its first step), so distances may be a few hundredths of an Å off its own minimum, or still the last one's. One k-point can split bonds that should be equal, by as much as 6% for a soft centre in a narrow gap, and so a splitting of that size doesn't show a real distortion. A guest's move off its site may be false too. Orbitals are Kohn–Sham ones at the supercell's one k-point, which misses the band edges, and count from that functional's own valence-band top with no correction for the cell's charge, so they aren't transition levels. The nearest atoms needn't all be bonded.", "host_band_edges_on_r²SCAN's_structure_with_the_mean_potentials_aligned": {"r²SCAN": {"valence_band_top_eV": 0.0, "conduction_band_bottom_eV": 4.57}, "HSE06": {"valence_band_top_eV": -0.73, "conduction_band_bottom_eV": 4.98}}, "host_static_permittivity_in_r²SCAN_principal_values": [20.5, 24.6, 25.8], "r²SCAN": {"moments_and_shares": "within VASP's atomic spheres", "by_charge": {"+5": {"nearest_atoms_Å": {"O": [1.69, 1.7, 1.71, 1.72, 1.72, 1.73]}, "largest_move_of_a_host_atom_Å": 1.04, "the_cell's_moment_μB": 0, "highest_filled_orbital": {"eV": -0.08, "percent_on_the_guest": 0}, "lowest_empty_orbital": {"eV": 4.49, "percent_on_the_guest": 1}}, "+3": {"nearest_atoms_Å": {"O": [1.57, 1.58, 1.6], "Zr": [2.49]}, "largest_move_of_a_host_atom_Å": 1.44, "the_cell's_moment_μB": 0, "highest_filled_orbital": {"eV": 0.34, "percent_on_the_guest": 21}, "lowest_empty_orbital": {"eV": 4.16, "percent_on_the_guest": 1}}, "+1": {"nearest_atoms_Å": {"O": [1.67, 1.7, 2.2, 2.36]}, "largest_move_of_a_host_atom_Å": 0.43, "the_cell's_moment_μB": 0, "highest_filled_orbital": {"eV": 1.74, "percent_on_the_guest": 28}, "lowest_empty_orbital": {"eV": 4.47, "percent_on_the_guest": 3}}, "-3": {"nearest_atoms_Å": {"Hf": [2.35, 2.51, 2.85], "Zr": [2.59, 2.93], "O": [2.7, 2.76, 2.84, 2.88]}, "largest_move_of_a_host_atom_Å": 3.41, "the_cell's_moment_μB": 0, "highest_filled_orbital": {"eV": 1.58, "percent_on_the_guest": 39}, "lowest_empty_orbital": {"eV": 4.43, "percent_on_the_guest": 0}}, "-5": {"nearest_atoms_Å": {"Hf": [2.4, 2.51, 2.84], "Zr": [2.45], "O": [2.71, 2.82, 2.84, 2.86, 2.93, 2.97]}, "largest_move_of_a_host_atom_Å": 2.94, "the_cell's_moment_μB": 0, "highest_filled_orbital": {"eV": 3.12, "percent_on_the_guest": 2}, "lowest_empty_orbital": {"eV": 4.43, "percent_on_the_guest": 0}}}}, "HSE06": {"moments_and_shares": "Hirshfeld's and Voronoi's, in our DFT code", "by_charge": {"+5": {"nearest_atoms_Å": {"O": [1.68, 1.7, 1.7, 1.7, 1.71, 1.72]}, "largest_move_of_a_host_atom_Å": 1.05, "the_cell's_moment_μB": 0, "highest_filled_orbital": {"eV": -0.08, "percent_on_the_guest": 0}, "lowest_empty_orbital": {"eV": 5.67, "percent_on_the_guest": 1}}, "+3": {"nearest_atoms_Å": {"O": [1.57, 1.58, 1.6], "Zr": [2.49]}, "largest_move_of_a_host_atom_Å": 1.44, "the_cell's_moment_μB": 0, "highest_filled_orbital": {"eV": 0.52, "percent_on_the_guest": 29}, "lowest_empty_orbital": {"eV": 5.39, "percent_on_the_guest": 2}}, "+1": {"nearest_atoms_Å": {"O": [1.65, 1.68, 2.21, 2.37]}, "largest_move_of_a_host_atom_Å": 0.43, "the_cell's_moment_μB": 0, "highest_filled_orbital": {"eV": 2.12, "percent_on_the_guest": 35}, "lowest_empty_orbital": {"eV": 5.67, "percent_on_the_guest": 4}}, "-3": {"nearest_atoms_Å": {"Hf": [2.39, 2.51, 2.83], "Zr": [2.58, 2.93], "O": [2.69, 2.74, 2.86, 2.86, 2.96, 2.98]}, "largest_move_of_a_host_atom_Å": 3.41, "the_cell's_moment_μB": 0, "highest_filled_orbital": {"eV": 1.96, "percent_on_the_guest": 51}, "lowest_empty_orbital": {"eV": 5.63, "percent_on_the_guest": 2}}, "-4": {"nearest_atoms_Å": {"Hf": [2.39, 2.51, 2.82], "Zr": [2.59, 2.92], "O": [2.69, 2.73, 2.86, 2.87, 2.97, 2.97]}, "largest_move_of_a_host_atom_Å": 3.43, "the_cell's_moment_μB": 1, "moment_on_the_guest_μB": 0.0, "highest_filled_orbital": {"eV": 4.47, "percent_on_the_guest": 0}, "lowest_empty_orbital": {"eV": 5.71, "percent_on_the_guest": 3}}, "-5": {"nearest_atoms_Å": {"Hf": [2.42, 2.51, 2.83], "Zr": [2.46], "O": [2.71, 2.82, 2.84, 2.85, 2.93, 2.98]}, "largest_move_of_a_host_atom_Å": 2.94, "the_cell's_moment_μB": 0, "highest_filled_orbital": {"eV": 3.67, "percent_on_the_guest": 4}, "lowest_empty_orbital": {"eV": 5.59, "percent_on_the_guest": 2}}}}, "DD-RSH-CAM": {"moments_and_shares": "Hirshfeld's and Voronoi's, in our DFT code", "by_charge": {"+5": {"nearest_atoms_Å": {"O": [1.67, 1.68, 1.68, 1.69, 1.69, 1.72]}, "largest_move_of_a_host_atom_Å": 1.03, "the_cell's_moment_μB": 0, "highest_filled_orbital": {"eV": -0.06, "percent_on_the_guest": 0}, "lowest_empty_orbital": {"eV": 6.71, "percent_on_the_guest": 1}}, "+3": {"nearest_atoms_Å": {"O": [1.56, 1.56, 1.59], "Zr": [2.48]}, "largest_move_of_a_host_atom_Å": 1.43, "the_cell's_moment_μB": 0, "highest_filled_orbital": {"eV": 0.64, "percent_on_the_guest": 31}, "lowest_empty_orbital": {"eV": 6.37, "percent_on_the_guest": 3}}, "+1": {"nearest_atoms_Å": {"O": [1.63, 1.66, 2.23, 2.39]}, "largest_move_of_a_host_atom_Å": 0.43, "the_cell's_moment_μB": 0, "highest_filled_orbital": {"eV": 2.46, "percent_on_the_guest": 37}, "lowest_empty_orbital": {"eV": 6.67, "percent_on_the_guest": 3}}, "-3": {"nearest_atoms_Å": {"Hf": [2.38, 2.51, 2.85], "Zr": [2.59, 2.94], "O": [2.72, 2.75, 2.86, 2.88, 2.96, 2.97]}, "largest_move_of_a_host_atom_Å": 3.44, "the_cell's_moment_μB": 0, "highest_filled_orbital": {"eV": 2.19, "percent_on_the_guest": 53}, "lowest_empty_orbital": {"eV": 6.59, "percent_on_the_guest": 2}}, "-4": {"nearest_atoms_Å": {"Hf": [2.4, 2.51, 2.85], "Zr": [2.6, 2.94], "O": [2.72, 2.74, 2.86, 2.89, 2.95, 2.98]}, "largest_move_of_a_host_atom_Å": 3.46, "the_cell's_moment_μB": 1, "moment_on_the_guest_μB": 0.0, "highest_filled_orbital": {"eV": 4.78, "percent_on_the_guest": 0}, "lowest_empty_orbital": {"eV": 6.68, "percent_on_the_guest": 3}}, "-5": {"nearest_atoms_Å": {"Hf": [2.42, 2.51, 2.87], "Zr": [2.46], "O": [2.71, 2.82, 2.85, 2.86, 2.94, 2.98]}, "largest_move_of_a_host_atom_Å": 2.96, "the_cell's_moment_μB": 0, "highest_filled_orbital": {"eV": 4.06, "percent_on_the_guest": 4}, "lowest_empty_orbital": {"eV": 6.56, "percent_on_the_guest": 2}}}}}, "structure": {"host": {"relaxed_in": "r²SCAN", "relaxed_by": "our DFT code", "cell": {"a": 5.051, "b": 5.078, "c": 5.266, "beta": 90.03}, "sites": [["Hf", "2a", 0.2324, 0, 0.032], ["Zr", "2a", 0.234, 0.501, 0.4687], ["O", "2a", 0.0368, 0.2497, 0.7328], ["O", "2a", 0.0386, 0.7501, 0.7708], ["O", "2a", 0.428, 0.1385, 0.3663], ["O", "2a", 0.4337, 0.6431, 0.1328]], "starting_structure": "an ordered model of a disordered alloy, made by putting other elements into a structure from the Materials Project or the Crystallography Open Database and relaxing it with the learned potential PET-OMat"}, "defect_in_r²SCAN": {"supercell_vectors_Å": [[-0.005, 0.0, 10.532], [10.099, 0.0, 5.265], [-0.002, 10.155, 5.266]], "the_16_nearest_atoms_from_the_guest_by_charge_Å": {"+5": [["O", 1.09, 1.28, 0.17], ["O", 0.98, -0.86, 1.1], ["O", -1.19, -1.23, -0.06], ["O", 0.92, -0.79, -1.21], ["O", -1.06, 0.73, 1.13], ["O", -0.83, 0.87, -1.25], ["Zr", 0.09, 0.02, 2.79], ["Hf", -2.73, 0.16, -0.68], ["Hf", 2.77, 0.16, -0.69], ["Hf", -0.11, -2.76, -0.96], ["Hf", 0.23, 2.82, -1.02], ["O", 1.54, 1.43, -2.27], ["Zr", 0.15, 0.12, -3.23], ["O", -0.89, -1.71, -2.65], ["O", -0.97, -1.75, 2.78], ["O", 3.47, 0.9, 1.1]], "+3": [["O", 1.03, -1.1, -0.41], ["O", -0.81, -0.47, 1.27], ["O", -1.05, -0.3, -1.17], ["Zr", 0.54, 2.41, 0.29], ["O", -1.16, 2.36, -0.99], ["O", 1.28, 1.87, -1.7], ["O", 2.21, 1.66, 0.91], ["Hf", 0.23, -1.69, -2.38], ["O", 1.87, -0.76, 2.16], ["Zr", -2.35, -1.76, 0.4], ["O", -0.81, 2.22, 1.82], ["O", -1.14, -2.81, -1.01], ["Zr", 2.99, -1.5, 0.49], ["O", -0.8, -2.87, 1.72], ["Hf", 0.26, -1.62, 3.08], ["Hf", -2.14, 1.04, -2.56]], "+1": [["O", -0.76, 1.12, -0.98], ["O", -1.14, -1.25, 0.12], ["O", 1.64, -1.01, 1.05], ["O", 1.49, 1.7, 0.7], ["O", -1.54, 1.07, 1.55], ["Zr", 0.43, 0.36, 2.4], ["Hf", 0.66, -2.27, -0.79], ["Hf", -2.63, 0.48, -0.24], ["Hf", 2.82, 0.3, -0.29], ["O", -0.43, -1.53, -2.45], ["O", 2.1, -1.0, -1.81], ["O", 1.69, 1.61, -1.86], ["Zr", 0.51, 0.28, -2.99], ["Hf", 0.51, 3.03, -0.62], ["O", -0.53, -1.48, 2.85], ["Zr", -2.25, -2.15, 2.04]], "-3": [["Hf", -2.25, -0.54, 0.43], ["Hf", 0.86, 2.36, 0.09], ["Zr", 0.87, -0.35, -2.41], ["O", 2.14, 1.15, 1.18], ["O", 2.21, 0.93, -1.36], ["O", -1.1, -2.52, 0.72], ["Hf", 0.77, -2.74, -0.05], ["O", 1.85, -1.58, 1.55], ["Zr", 0.51, -0.53, 2.83], ["O", -1.51, -0.71, 2.43], ["O", -0.07, -2.31, -1.92], ["O", 2.29, -1.62, -1.16], ["Hf", 3.14, -0.34, 0.26], ["O", -0.96, 0.22, -3.09], ["O", -2.9, 0.86, -1.18], ["O", -0.87, 2.99, 0.96]], "-5": [["Hf", 2.21, -0.41, -0.84], ["Zr", -0.5, -0.54, 2.34], ["Hf", -0.81, 2.32, -0.51], ["O", -2.39, 1.17, 0.54], ["O", 1.14, 0.18, -2.57], ["O", -1.68, 1.02, -2.05], ["Hf", -0.68, -2.73, -0.4], ["O", -2.27, -1.59, 0.7], ["O", 1.14, -2.37, -1.28], ["O", 1.54, -0.9, 2.37], ["Hf", -2.92, -0.3, -0.81], ["O", -1.67, -1.58, -2.03], ["O", -0.01, -2.67, 1.55], ["O", 2.96, 0.94, 0.76], ["O", 0.26, 2.96, 1.21], ["O", 0.94, 2.85, -1.4]]}}}, "notes": {"on all the methods": ["Charges from +5 to −5 were calculated, in a supercell of 96 atoms whose images lie 10.5 Å apart. There, at one mean-value k-point, away from Γ, VASP relaxed 224 defect structures with PBEsol, and then, with r²SCAN, the best at each charge that the defect held. A relaxation stops, often at its first step in the second functional, once it is predicted to gain under 4 meV more in the first or 8 meV in the second (16 after its first step), and that gain is counted. One that runs out of steps may have up to 50 meV left. The size correction (after Kumagai and Oba) uses a static permittivity of 20 to 26 by axis. Of the structures in PBEsol, 96 began from random places, at charges of +5, +3, +1, 0, −1, −3, −4 and −5, and four of these came to no usable end. Where PBEsol left other forms near the best there, the lowest few were relaxed in r²SCAN too. Last, 22 in PBEsol began from the best structure of a nearby charge. That stage found no clearly lower state that is counted. Since the first supercell's size can decide between close structures, five more of them, at charges of +5, +3 and −1, were relaxed in r²SCAN in a larger one too. No clearly lower state came of that. After all that, three more structures were supplied, since other runs of ours suggested a lower state or a further stable charge. At −2 there was one that we had reached by relaxations, at this charge or others, from a starting structure with the guest in a host atom's place and that atom beside it. At −3 and −4 there were two that we had reached by relaxations, at this charge or others, from a structure that our searches by DFT had found for another guest in this crystal. Each was relaxed in r²SCAN in the first supercell and, if it was sound there, in the larger one, which decides. That lowered r²SCAN's own state by 0.24 eV at −2, 0.65 eV at −3 and 0.22 eV at −4. Each form that we had reached so was also tried in PBEsol at any nearby charge where it seemed promising, and only the best were supplied.", "But for what was supplied, only its likeliest places and some random ones were calculated, so a lower one may have been missed.", "A guest that takes a host atom's site, and leaves that atom between the others, can count as this defect too, but the search often misses such forms. The values aren't compared with those of the two as separate defects, which may cost less.", "Only the nearest neighbours are listed, so longer bonds may be left out.", "Every value leaves out spin–orbit coupling, which in r²SCAN narrows the host's gap by 0.03 eV (1%).", "The host was relaxed with its symmetry kept. On a coarser k-mesh that both codes took, VASP's gap with the supercell's PAW files differs from our DFT code's in HSE06 by −0.027 eV (−0.5%), and in DD-RSH-CAM by −0.045 eV (−0.7%). The conduction-band bottom is set by our DFT code's gap, so depths below it from VASP's cells would change by as much against VASP's own.", "DD-RSH-CAM's share of exact exchange comes from the electronic permittivity in r²SCAN, and wasn't made self-consistent. Fitted to the screening in the random-phase approximation on r²SCAN's bands, its inverse range is 1.51 Å⁻¹.", "The search can still miss a lower structure. In 91 settled defects of a random sample, twelve further random starting structures at each charge that they held lowered the least energy at some Fermi level by over 0.1 eV in 11, in r²SCAN's first supercell. The median of those falls was 0.4 eV (17% of the gap), and the largest 1.9 eV. Counting unstable charges too, 27 of 424 states fell by over 0.1 eV. This record's values include no such further random structures.", "To scale any error here, 0.1 eV is 1.8% of this crystal's gap in HSE06. The tests and other runs of ours that the methods' notes cite mostly used earlier builds of the programs."], "on r²SCAN": ["Aligned by the mean electrostatic potential, HSE06's valence-band top lies 0.73 eV below r²SCAN's, and its conduction-band bottom 0.41 eV above r²SCAN's, whose gap is 4.57 eV with the supercell's settings. Unless it is said below, a deep level stays put while those edges move, so its depth changes by that edge's shift.", "With r²SCAN, VASP also relaxed the states that are stable or nearly so in a larger supercell, of 192 atoms whose images lie 14.3 Å apart, and corrected them likewise. That changed their energies by +0.92 eV at +5, +0.25 eV at +4, +0.14 eV at +3, 0.00 eV at +2, −0.05 eV at +1, −0.05 eV at 0, −0.13 eV at −1, −0.19 eV at −2, −0.27 eV at −3, −0.28 eV at −4 and −0.25 eV at −5. The results include those changes, while the structures and the relaxation that follows a capture are the first cell's. Any other charge takes the change of the nearest one that was repeated. Counting from the valence-band top, the first cell alone gave (+5/+3) at 2.92 eV; (+3/+1) at 3.38 eV; (+1/−3) at 3.70 eV; (−3/−5) at 5.52 eV. A still larger cell might move (+5/+3) and the formation energy by up to as much again, either way.", "The level (+5/+3) takes more than one electron at once (negative U), and there the charge +4 lies 0.85 eV higher. The level (+3/+1) takes more than one electron at once (negative U), and there the charge +2 lies 0.59 eV higher. The level (+1/−3) takes more than one electron at once (negative U), and there the charge 0 lies 0.55 eV higher, −1 lies 0.15 eV higher and −2 lies 0.78 eV higher. The level (−3/−5) takes more than one electron at once (negative U), and there the charge −4 lies 0.23 eV higher.", "At a charge of −3, it has 3 Hf at 2.35 to 2.85 Å, 1 Zr at 2.59 Å and 3 O at 2.70 to 2.84 Å, and one O atom has moved 3.4 Å away from it. At a charge of −5, it has 3 Hf at 2.40 to 2.84 Å, 1 Zr at 2.45 Å and 4 O at 2.71 to 2.86 Å, and one O atom has moved 2.9 Å away from it. At a charge of +1, it has 2 O at 1.67 to 1.70 Å. At a charge of +3, it has 3 O at 1.57 to 1.60 Å, and one Zr atom has moved 1.4 Å away from it. At a charge of +5, it has 6 O at 1.69 to 1.73 Å, and one O atom has moved 1.0 Å towards it.", "At a charge of −1 it or the atoms near it can rearrange, but the best such structure that was found misses being stable by 0.15 eV where it comes nearest: it has 1 O at 1.69 Å, and one O atom has moved 1.1 Å away from it.", "At a charge of −5 the defect can capture a hole from the valence-band top, which frees 5.30 eV. Its luminescence isn't settled, since its level (−4/−5) turns on whether one of its orbitals moves with a band edge, which is in doubt, so these numbers are only for information. The atoms then rearrange, by 19.7 amu^½ Å in mass-weighted distance, and give 1.54 eV to phonons, so the emission peaks at 3.76 eV. Of that relaxation, 0.16 eV is the correction for the cell's size, mostly for the ions' polarisation beyond it. The motion and its forces are only those within the cell. An atom moves by 1.5 Å or more, even to the nearest copy of the final structure. Any error in HSE06's gap passes into these energies. So this capture's relaxation may include a step from one well to another, which one pair of parabolas doesn't describe, and no phonon energy, Huang–Rhys factor, barrier or width is given. This capture is at the level (−4/−5), 5.30 eV above the valence-band top and 0.40 eV below the conduction-band bottom. That isn't among the levels above, since the state at a charge of −4 misses being stable by 0.23 eV where it comes nearest. In that state, with one unpaired electron and 58% of the atoms' spin on one Zr, it has 3 Hf at 2.38 to 2.85 Å, 1 Zr at 2.58 Å and 4 O at 2.70 to 2.89 Å, and one O atom has moved 3.4 Å away from it.", "That near the conduction-band bottom, and at so high a charge, (−3/−5) may not lie in the gap at all, given the error of the correction for the cell's size. At a charge of +5 the correction for the cell's size is 2.3 eV. It takes the charge as a point, and hasn't been tested here at so high a charge, so what rests on that state is less sure than usual.", "These numbers aren't settled, and are only for information. With the Fermi level at the valence-band top, the formation energy came out at 22.62 eV at a charge of −4.", "With the Fermi level less than 1.87 eV above the valence-band top, or less than 0.12 eV below the conduction-band bottom, its energy is below zero, so it would form until it had pushed the Fermi level back.", "The size correction reaches 2.3 eV in the first supercell, so the energy at a charge of +5 and +4 is less sure. The level (−3/−5) lies inside r²SCAN's own conduction band, and would leave the gap if it moved with that edge to HSE06's. By this method, the last electron at a charge of −5 is bound hardly more deeply, if at all, than one that traps itself in the perfect crystal, which gains 0.38 eV with its self-interaction avoided. So it may belong or pass to the host, and that charge may not be stable. HSE06 often makes so wide a gap too narrow, by a few tenths of an eV or, in the widest, by over 2 eV, so levels may lie further from one edge or both than is given, and one just inside the true gap may be missed. The edges' error also passes into the formation energies of charged states, and of those with a shallow or localised carrier.", "The chemical potentials rest on energies at 0 K in r²SCAN, by our DFT code, of the elements, the host and any competing phases, each relaxed within its symmetry and searched for lower magnetic states in small cells. Those phases were picked from lists of known and predicted crystals by earlier calculations and learned potentials' estimates, so one may have been missed. Unmeasured cells that seem to be only the host with a little of the guest weren't counted.", "Between the charges −3 and −5 this P's Bader charge changes by only 0.05 e, so the carriers that make that difference probably lie mostly on the host's atoms.", "At a charge of −3 and −5 it has in effect taken one O's site in the first supercell, so the atom without a site is the host's."], "on HSE06": ["Our DFT code then relaxed the perfect cell and 14 of the defect's structures in HSE06, on the same lattice. The perfect cell's atoms moved by up to 0.02 Å, which gained 0.13 eV, and the defect's structures were given the same moves beforehand. The valence-band top and the gap of 5.74 eV are HSE06's by our DFT code for the crystal's own cell, whose atoms were relaxed likewise, but on a k-mesh and with its symmetry kept. That widened the gap by 0.03 eV.", "At each structure's end our DFT code searched for a lower electronic state, with the net spin free. The atoms were held in that search, so it can miss a state that is lower only once they have moved. For the states that count it found none more than 0.03 eV lower.", "Last, this hybrid relaxed the defect straight from each supplied structure. At −2, −3 and −4 that gave the state that counts, whose gain on relaxing is from there.", "With r²SCAN, VASP also relaxed the states that are stable or nearly so in a larger supercell, of 192 atoms whose images lie 14.3 Å apart, and corrected them likewise. That changed their energies by +0.92 eV at +5, +0.25 eV at +4, +0.14 eV at +3, 0.00 eV at +2, −0.05 eV at +1, −0.05 eV at 0, −0.13 eV at −1, −0.19 eV at −2, −0.27 eV at −3, −0.28 eV at −4 and −0.25 eV at −5. HSE06 wasn't run in that cell, and its energies at those charges are given the same changes. A still larger cell might move a level by up to as much again, either way. Any other charge takes the change of the nearest one that was repeated.", "As the Fermi level rises through the gap, the defect's charge goes from +5 to +3, then +1, then −3, then −4, then −5. (+5/+3) lies 2.68 eV above the valence-band top and 3.05 eV below the conduction-band bottom. It takes more than one electron at once (negative U), and there the charge +4 lies 1.07 eV higher. (+3/+1) lies 3.44 eV above the valence-band top and 2.30 eV below the conduction-band bottom. It takes more than one electron at once (negative U), and there the charge +2 lies 0.75 eV higher. (+1/−3) lies 3.74 eV above the valence-band top and 1.99 eV below the conduction-band bottom. It takes more than one electron at once (negative U), and there the charge 0 lies 0.72 eV higher, −1 lies 0.15 eV higher and −2 lies 0.91 eV higher. (−3/−4) lies 5.50 eV above the valence-band top and 0.24 eV below the conduction-band bottom. (−4/−5) lies 5.69 eV above the valence-band top and 0.05 eV below the conduction-band bottom.", "Counting from the valence-band top, the study from r²SCAN's energies, in HSE06's gap of 5.71 eV on r²SCAN's structure, has (+5/+3) at 2.53 eV; (+3/+1) at 3.29 eV; (+1/−3) at 3.64 eV; (−3/−5) at 5.53 eV.", "At a charge of −3, it has 3 Hf at 2.39 to 2.83 Å, 1 Zr at 2.58 Å and 4 O at 2.69 to 2.86 Å, and one O atom has moved 3.4 Å away from it. At a charge of −4, with one unpaired electron and 56% of the atoms' spin on one Zr, it has 3 Hf at 2.39 to 2.82 Å, 1 Zr at 2.59 Å and 4 O at 2.69 to 2.87 Å, and one O atom has moved 3.4 Å away from it. At a charge of −5, it has 3 Hf at 2.42 to 2.83 Å, 1 Zr at 2.46 Å and 5 O at 2.71 to 2.93 Å, and one O atom has moved 2.9 Å away from it. At a charge of +1, it has 2 O at 1.65 to 1.68 Å. At a charge of +3, it has 3 O at 1.57 to 1.60 Å, and one Zr atom has moved 1.4 Å away from it.", "At a charge of −1 it can rearrange, but the best such structure that was found misses being stable by 0.15 eV where it comes nearest: it has 1 O at 1.69 Å, and one O atom has moved 1.0 Å away from it.", "The defect's own relaxation in HSE06 gained 0.05 eV at +5, 0.05 eV at +4, 0.04 eV at +3, 0.04 eV at +2, 0.03 eV at +1, 0.04 eV at 0, 0.03 eV at −1, 0.03 eV at −2, 0.04 eV at −3, 0.04 eV at −4 and 0.04 eV at −5.", "At a charge of −4 the defect can capture a hole from the valence-band top, which frees 5.50 eV. The atoms then move, by 1.7 amu^½ Å in mass-weighted distance, and give 0.77 eV to phonons, so the emission peaks at 4.73 eV. Of that relaxation, 0.23 eV is the correction for the cell's size, mostly for the ions' polarisation beyond it. The motion and its forces are only those within the cell. By the forces that set off that motion, the phonons' mean energy is 69 meV, and so the Huang–Rhys factor is 11. That makes the band 0.54 eV wide at half its height in the cold, and 0.58 eV at 300 K. The two states' parabolas cross 7.3 eV up, which is the classical barrier to capture without light. Any error in HSE06's gap passes into these energies. Stiff modes rule the phonons' mean energy, so the Huang–Rhys factor is a lower bound. This hybrid's light, as it's calculated here, wasn't checked against measurement.", "That near the conduction-band bottom, and at so high a charge, (−3/−4) and (−4/−5) may not lie in the gap at all, given the error of the correction for the cell's size. At a charge of +5 the correction for the cell's size is 1.3 eV. It takes the charge as a point, and hasn't been tested here at so high a charge, so what rests on that state is less sure than usual.", "The charge −4 is stable by only 0.10 eV, which is within this method's error, so it may not be stable at all. In the study in r²SCAN, the last electron at a charge of −4 and −5 is bound hardly more deeply, if at all, than one that traps itself in the perfect crystal, which gains 0.38 eV with its self-interaction avoided. So it may belong or pass to the host, and those charges may not be stable. HSE06 often makes so wide a gap too narrow, by a few tenths of an eV or, in the widest, by over 2 eV, so levels may lie further from one edge or both than is given, and one just inside the true gap may be missed.", "At a charge of −4 and −5 it has in effect taken one O's site in the first supercell, so the atom without a site is the host's.", "At a charge of −3 it has pushed one O so far that it may have taken that atom's site, and left that atom as the interstitial. The two may then cost less apart."], "on DD-RSH-CAM": ["Our DFT code then relaxed the perfect cell and 14 of the defect's structures in DD-RSH-CAM, on the same lattice. The perfect cell's atoms moved by up to 0.06 Å, which gained 0.25 eV, and the defect's structures were given the same moves beforehand. The valence-band top and the gap of 6.72 eV are DD-RSH-CAM's by our DFT code for the crystal's own cell, whose atoms were relaxed likewise, but on a k-mesh and with its symmetry kept. That widened the gap by 0.06 eV. DD-RSH-CAM's share of exact exchange falls from 100% at short range to 20% at long range, which is the inverse of the crystal's electronic permittivity, and is half way between at 0.3 Å. Where a band edge is made of d levels whose shell isn't full, DD-RSH-CAM's gap can be far too wide: by 1 to 3 eV in the monoxides from MnO to NiO (Liu et al., 2020, J. Phys.: Condens. Matter 32, 015502). In our tests it is 0.7 eV too wide in TiO₂, whose shell is empty, and in LiCoO₂, whose cobalt has no moment, it is 6.5 eV where HSE06 gives 4.2.", "At each structure's end our DFT code searched for a lower electronic state, with the net spin free. The atoms were held in that search, so it can miss a state that is lower only once they have moved. For the states that count it found none more than 0.03 eV lower.", "Last, this hybrid relaxed the defect straight from each supplied structure. At −2, −3 and −4 that gave the state that counts, whose gain on relaxing is from there.", "With r²SCAN, VASP also relaxed the states that are stable or nearly so in a larger supercell, of 192 atoms whose images lie 14.3 Å apart, and corrected them likewise. That changed their energies by +0.92 eV at +5, +0.25 eV at +4, +0.14 eV at +3, 0.00 eV at +2, −0.05 eV at +1, −0.05 eV at 0, −0.13 eV at −1, −0.19 eV at −2, −0.27 eV at −3, −0.28 eV at −4 and −0.25 eV at −5. DD-RSH-CAM wasn't run in that cell, and its energies at those charges are given the same changes. A still larger cell might move a level by up to as much again, either way. Any other charge takes the change of the nearest one that was repeated.", "As the Fermi level rises through the gap, the defect's charge goes from +5 to +3, then +1, then −3, then −4, then −5. (+5/+3) lies 3.46 eV above the valence-band top and 3.26 eV below the conduction-band bottom. It takes more than one electron at once (negative U), and there the charge +4 lies 1.25 eV higher. (+3/+1) lies 4.21 eV above the valence-band top and 2.51 eV below the conduction-band bottom. It takes more than one electron at once (negative U), and there the charge +2 lies 0.86 eV higher. (+1/−3) lies 4.40 eV above the valence-band top and 2.32 eV below the conduction-band bottom. It takes more than one electron at once (negative U), and there the charge 0 lies 0.80 eV higher, −1 lies 0.11 eV higher and −2 lies 0.94 eV higher. (−3/−4) lies 6.18 eV above the valence-band top and 0.55 eV below the conduction-band bottom. (−4/−5) lies 6.32 eV above the valence-band top and 0.40 eV below the conduction-band bottom.", "Counting from the valence-band top, the study from r²SCAN's energies, in HSE06's gap of 5.7 eV, has (+5/+3) at 2.53 eV; (+3/+1) at 3.29 eV; (+1/−3) at 3.64 eV; (−3/−5) at 5.53 eV. That puts (+5/+3) 3.18 eV, (+3/+1) 2.42 eV, (+1/−3) 2.06 eV and (−3/−5) 0.18 eV below HSE06's conduction-band bottom.", "At a charge of −3, it has 3 Hf at 2.38 to 2.85 Å, 1 Zr at 2.59 Å and 4 O at 2.72 to 2.88 Å, and one O atom has moved 3.4 Å away from it. At a charge of −4, with one unpaired electron and 61% of the atoms' spin on one Zr, it has 3 Hf at 2.40 to 2.85 Å, 1 Zr at 2.60 Å and 4 O at 2.72 to 2.89 Å, and one O atom has moved 3.5 Å away from it. At a charge of −5, it has 3 Hf at 2.42 to 2.87 Å, 1 Zr at 2.46 Å and 5 O at 2.71 to 2.94 Å, and one O atom has moved 3.0 Å away from it. At a charge of +1, it has 2 O at 1.63 to 1.66 Å. At a charge of +3, it has 3 O at 1.56 to 1.59 Å, and one Zr atom has moved 1.4 Å away from it.", "At a charge of −1 it can rearrange, but the best such structure that was found misses being stable by 0.11 eV where it comes nearest: it has 1 O at 1.68 Å, and one O atom has moved 1.0 Å away from it.", "The defect's own relaxation in DD-RSH-CAM gained 0.19 eV at +5, 0.17 eV at +4, 0.13 eV at +3, 0.12 eV at +2, 0.10 eV at +1, 0.08 eV at 0, 0.12 eV at −1, 0.11 eV at −2, 0.15 eV at −3, 0.16 eV at −4 and 0.16 eV at −5.", "At a charge of −4 the defect can capture a hole from the valence-band top, which frees 6.18 eV. The atoms then move, by 1.7 amu^½ Å in mass-weighted distance, and give 0.83 eV to phonons, so the emission peaks at 5.34 eV. Of that relaxation, 0.25 eV is the correction for the cell's size, mostly for the ions' polarisation beyond it. The motion and its forces are only those within the cell. By the forces that set off that motion, the phonons' mean energy is 72 meV, and so the Huang–Rhys factor is 12. That makes the band 0.58 eV wide at half its height in the cold, and 0.61 eV at 300 K. The two states' parabolas cross 8.6 eV up, which is the classical barrier to capture without light. Any error in DD-RSH-CAM's gap passes into these energies. Stiff modes rule the phonons' mean energy, so the Huang–Rhys factor is a lower bound. This hybrid's light, as it's calculated here, wasn't checked against measurement.", "At a charge of +5 the correction for the cell's size is 1.2 eV. It takes the charge as a point, and hasn't been tested here at so high a charge, so what rests on that state is less sure than usual.", "The charge −4 is stable by only 0.07 eV, which is within this method's error, so it may not be stable at all. In the study in r²SCAN, the last electron at a charge of −4 and −5 is bound hardly more deeply, if at all, than one that traps itself in the perfect crystal, which gains 0.38 eV with its self-interaction avoided. So it may belong or pass to the host, and those charges may not be stable.", "At a charge of −5 it has in effect taken one O's site in the first supercell, so the atom without a site is the host's.", "At a charge of −3 and −4 it has pushed one O so far that it may have taken that atom's site, and left that atom as the interstitial. The two may then cost less apart."]}, "run_times": ["HSE06 single point, with a search for lower states, in our DFT code (96 atoms): 774 s on 8 vCPUs (AMD EPYC).", "HSE06 relaxation, with a search for lower states, in our DFT code, 12 runs (96 to 97 atoms): 505 to 4,357 s each on 8 vCPUs (AMD EPYC, Intel Xeon).", "HSE06 band edges of the host in our DFT code (12 atoms): 17 s on 16 vCPUs (AMD EPYC).", "HSE06 relaxation of the host's own cell in our DFT code (12 atoms): 60 s on 8 vCPUs (Intel Xeon).", "HSE06 band edges of the host in our DFT code (12 atoms): 54 s on 8 vCPUs (Intel Xeon).", "DD-RSH-CAM single point, with a search for lower states, in our DFT code (96 atoms): 1,252 s on 8 vCPUs (AMD EPYC).", "DD-RSH-CAM relaxation, with a search for lower states, in our DFT code, 12 runs (96 to 97 atoms): 1,147 to 10,500 s each on 8 vCPUs (AMD EPYC, Intel Xeon).", "DD-RSH-CAM band edges of the host in our DFT code (12 atoms): 31 s on 16 vCPUs (AMD EPYC).", "DD-RSH-CAM relaxation of the host's own cell in our DFT code (12 atoms): 119 s on 8 vCPUs (AMD EPYC).", "DD-RSH-CAM band edges of the host in our DFT code (12 atoms): 67 s on 8 vCPUs (AMD EPYC).", "HSE06 relaxation, with a search for lower states, in our DFT code, 3 runs (97 atoms): 24 to 35 s each on one H100.", "HSE06 single point, with a search for lower states, in our DFT code (97 atoms): 29 s on one H100.", "DD-RSH-CAM relaxation, with a search for lower states, in our DFT code, 3 runs (97 atoms): 41 to 63 s each on one H100.", "DD-RSH-CAM single point, with a search for lower states, in our DFT code (97 atoms): 16 s on one H100.", "HSE06 single point of a reference in our DFT code (4 atoms): 20 s on 8 vCPUs (AMD EPYC).", "r²SCAN single point, with a search for lower states, in our DFT code, 6 runs (96 to 97 atoms): 56 to 265 s each on 8 vCPUs (AMD EPYC, AMD EPYC 9755, Intel Xeon).", "r²SCAN single point of a reference in our DFT code (4 atoms): 3 s on 8 vCPUs (AMD EPYC).", "G₀W₀ of the host in our DFT code (12 atoms): 27 s on 16 vCPUs (AMD EPYC).", "G₀W₀ of a doped supercell in our DFT code, 4 runs (97 atoms): 247 to 262 s each on 16 vCPUs (Intel Xeon, Intel Xeon Platinum 8259CL)."]}